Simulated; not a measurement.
{"formula": "Ti2CoIr9", "space_group": "P4/mmm", "property": "plasma frequency and Fermi velocity", "method": {"name": "r²SCAN", "program": "The DFT code and BoltzTraP2 26.3.1", "known_error": "In our tests on 28 metals, its plasma frequencies missed the measured ones by 13% in the median and were mostly too high, most of all in the magnets Fe and FeSn, at 1.7 and 2.6 times the measured."}, "notes": ["BoltzTraP2 interpolated the bands from 2669 irreducible k-points. The sums over the Fermi surface are at 300 K, without spin–orbit coupling. The plasma frequency is Drude's, unscreened. All electrons are taken to have one mean free path λ, which isn't calculated. Correlations that make electrons heavier are left out.", "These are the figures of the magnetic order that is given, and can change much with that order.", "The remaining notes are on the crystal's structure and ground state.", "r²SCAN puts the magnetic metals Cr, Fe and Co too low in energy beside many of their compounds, so one that has been made can seem unstable, most of all where that element is among its competing phases.", "r²SCAN can give a metal moments that are too large, or that the real one lacks, and can choose the wrong order."], "structure": {"cell": {"a": 3.83, "c": 11.492}, "sites": [["Ti", "2g", 0, 0, 0.3319], ["Co", "1a", 0, 0, 0], ["Ir", "1c", 0.5, 0.5, 0], ["Ir", "2e", 0, 0.5, 0.5], ["Ir", "2h", 0.5, 0.5, 0.3322], ["Ir", "4i", 0, 0.5, 0.1632]], "relaxed_in": "r²SCAN", "starting_structure": "a calculated one from the Alexandria database"}, "values": {"plasma_frequency_eV": 4.28, "rms_fermi_velocity_1e5_m_per_s": 3.7, "resistivity_times_mean_free_path_1e-16_ohm_m2": 11.4, "lowest_plasma_frequency_eV": 3.92, "highest_plasma_frequency_eV": 4.45, "resistivity_times_mean_free_path_along_best_axis_1e-16_ohm_m2": 11.0, "resistivity_times_mean_free_path_along_worst_axis_1e-16_ohm_m2": 12.4}, "ground_state": {"method": "r²SCAN", "program": "dft", "energy_above_hull_meV_per_atom": 27, "magnetic_order": "antiferromagnetic"}, "notes_on_the_results": {"notes": ["The plasma frequency is 4.45 eV in the ab plane and 3.92 along c, with a root mean square of 4.28. On their own k-mesh, these sums have 0.72 states per eV and atom at the Fermi level.", "The resistivity times λ is 11.0 × 10⁻¹⁶ Ω m² in the ab plane and 12.4 along c, with a harmonic mean of 11.4."]}, "run_times": {"this_property": ["r²SCAN single point with band energies, 29 runs (24 atoms, 243 k-points, spin-polarised): from 36 s (bands at 30 k-points) to 3.6 min (bands at 160 k-points) on 16 vCPUs, summing to 51 min.", "BoltzTraP2, band interpolation and Boltzmann transport, 6 runs (24 atoms): from 5 s (40 bands, 30 irreducible k-points) to 75 s (42 bands, 2,669 irreducible k-points) on 4 vCPUs (Intel Xeon), summing to 2.0 min.", "Together these used 14 vCPU-hours."]}}